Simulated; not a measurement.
{"subject": "a clean grain boundary", "material": "HfO2 (monoclinic)", "boundary": "(-121) twin boundary", "method": "Plane-wave PAW DFT in our DFT code, at 0 K, without vibrations or spin–orbit coupling. The cell is a periodic bicrystal of 186 atoms, with two equivalent boundaries about 17 Å apart. r²SCAN relaxed its atoms (to 0.01 eV/Å, from a shaken start in place of the program's test for saddles) and its third vector, with the other two held at r²SCAN's bulk lattice. The boundary's energy is the bicrystal's excess over the perfect crystal, on the same k-points in the plane. The work of separation is the energy to part one boundary into two faces in the same repeat, so it has no plastic work and no larger reconstruction. The faces are as the cut leaves them, and may keep part of the boundary. r²SCAN relaxed the faces on a coarser mesh, and their energy is on the bicrystal's. The values in HSE06 and PBEsol are single points on r²SCAN's structures, scaled evenly to each method's own bulk volume. The bicrystal's mesh has 6 k-points (4 in HSE06), a Gaussian smearing of 0.01 eV is extrapolated to none, and the smooth cutoff's middle is 540 eV in r²SCAN, 510 eV in HSE06 and 510 eV in PBEsol. The search for lower electronic states was on for these energies.", "search": "Potentials only proposed the structures. 4,482 trials, many with annealing, varied the grains' slide and the boundary's number of atoms, in one coincidence cell alone, at the crystal's own composition. Most ran on the learned potential NEP89, and the learned potential PET-MAD ranked the best. The first two searches, which were independent, ended on the same energy. r²SCAN relaxed 4 candidates, and this is the lowest that ended soundly, or the simplest within 0.003 J/m² plus 0.7% of it. The cut is the weakest that the potential found among 31 from an anneal on formal charges.", "lab_check": "Too few measurements could be compared to pass or fail our energies of oxides' boundaries. The mean error of r²SCAN was 0.83 J/m² for 2 loosely measured polycrystals, MgO and Al₂O₃ (45% of their size). Two or three ordered boundaries stood for each.", "our_tests": "These are of samples from all our crystals. Of 62 boundaries searched again, about three times as long and from other seeds, 4 fell by 3 to 5% in energy and no other by over 1%. In 30, grains 1.7 times as thick changed the energy by 1.3% on average (at most 6.5%), and the excess volume by 0.03 Å (10% of its mean). Relaxing 13 again, with no symmetry and the program's own tolerances and test for saddles, left 12 within 0.5%, while one grain of the other transformed. On six, VASP's r²SCAN was within 3% of our DFT code's in the work of separation, and in the energy within 4%, or 0.003 J/m² for a twin of 0.02.", "doubts": ["Its work of separation is an upper bound, as a larger repeat or a further search may find a weaker cut."], "geometry": {"relation": "The upper grain is the lower one turned by 180° about the boundary's normal.", "disorientation_deg": 66, "lower_grain's_directions": {"x": "[101]"}, "r²SCAN_lattice_constants_A": [5.113, 5.182, 5.295], "r²SCAN_beta_deg": 99.5, "space_group": "P2₁/c", "in_series": ["twins by 180° about the boundary's normal"]}, "boundary_energy_J_m2": {"r²SCAN": 1.591, "HSE06": 1.526, "PBEsol": 1.53}, "work_of_separation_J_m2": {"r²SCAN": 1.58, "HSE06": 1.36, "PBEsol": 1.44}, "agreement": "The methods agree on the sign of the boundary's energy, and span 4% of r²SCAN's value. The methods agree on the sign of the work of separation, and span 14% of r²SCAN's value.", "r²SCAN_plain_faces": {"about": "r²SCAN relaxed the perfect crystal's slab, 14 Å thick or more and in its smallest repeat, at the flat cut on this plane that the potential found weakest. Where the grains' planes differ, it's the mean of their two slabs. Those faces may be polar, and then lie far above the reconstructed ones that a real crystal would have. The work to those faces is the work of that cleaving less the boundary's energy.", "work_of_cleaving_the_perfect_crystal_J_m2": 3.91, "work_of_separation_to_those_faces_J_m2": 2.32}, "r²SCAN_form": {"about": "A bond joins unlike atoms within 2.81 Å, so any between like atoms go uncounted. An atom is disturbed if its nearest shells, of twelve or more atoms, lie, as a root mean square, over a tenth of the shortest bond from their places in either grain. A hole's radius is the distance from its middle to the nearest nucleus. Counts are for one boundary.", "excess_volume_A3_per_A2": 0.54, "repeat_in_coincidence_cells": 1, "repeat's_area_A2": 63.8, "the_boundary's_plane_is": "no mirror or glide plane", "disturbed_atoms_per_nm2": 48.6, "net_bonds_missing_per_nm2": 7.8, "bonds_cut_in_separation_per_nm2": 14.1, "shortest_distances_A": {"bicrystal": {"Hf–Hf": 3.19, "Hf–O": 1.94, "O–O": 2.33}, "bulk": {"Hf–Hf": 3.31, "Hf–O": 2.04, "O–O": 2.53}}, "roomiest_hole's_radius_A": {"bicrystal": 2.5, "bulk": 2.03}}, "r²SCAN_sites": {"about": "The 12 most disturbed of the boundary's unlike sites, and then the bulk's. The bulk's charges and moments are each element's mean.", "columns": ["element", "height_over_the_boundary_A", "in_each_repeat", "bonds", "shortest_bond_A", "mean_bond_A", "voronoi_volume_A3", "bader_charge_e"], "rows": [["O", -0.32, 1, 2, 1.97, 1.99, 19.0, -1.32], ["O", -0.36, 1, 3, 2.05, 2.13, 16.2, -1.36], ["Hf", -0.4, 1, 6, 1.95, 2.1, 10.5, 2.67], ["O", -0.45, 1, 4, 2.01, 2.23, 13.2, -1.35], ["O", -0.47, 1, 3, 2.04, 2.04, 12.4, -1.32], ["Hf", 1.61, 1, 6, 1.97, 2.11, 9.9, 2.69], ["Hf", -1.29, 1, 6, 1.98, 2.12, 11.1, 2.72], ["Hf", -0.38, 1, 6, 2.01, 2.09, 11.3, 2.66], ["O", 2.1, 1, 2, 1.94, 1.95, 16.9, -1.26], ["O", -1.68, 1, 3, 2.0, 2.1, 14.0, -1.33], ["O", 1.92, 1, 3, 2.04, 2.1, 15.1, -1.34], ["Hf", 1.71, 1, 6, 1.99, 2.09, 10.5, 2.7], ["Hf", "bulk", null, 7, 2.04, 2.15, 9.2, 2.73], ["O", "bulk", null, 4, 2.14, 2.2, 12.2, -1.36], ["O", "bulk", null, 3, 2.04, 2.08, 13.2, -1.36]]}, "band_edges_eV": {"about": "The bicrystal's levels are of its sampled k-points alone, which can miss their extremes by tenths of an eV, and a level within about 0.05 eV of an edge can't be told from it. The grains' edges are the perfect crystal's, aligned by the potentials at the atoms in their middles, and where the grains differ, the edge nearer to midgap is taken, and their offset alone narrows the cell's gap. A level beyond its edge, or a gap wider than the crystal's, comes from that sampling or the thin grains, and means only that no level was found in the gap there.", "r²SCAN": {"gap": 4.15, "the_perfect_crystal's_gap": 4.59, "highest_filled_level_over_the_valence_edge": -0.03, "lowest_empty_level_over_the_conduction_edge": -0.27, "upper_grain's_edges_over_the_lower's": 0.2}, "HSE06": {"gap": 5.24, "the_perfect_crystal's_gap": 5.71, "highest_filled_level_over_the_valence_edge": -0.03, "lowest_empty_level_over_the_conduction_edge": -0.32, "upper_grain's_edges_over_the_lower's": 0.19}, "PBEsol": {"gap": 3.67, "the_perfect_crystal's_gap": 3.97, "highest_filled_level_over_the_valence_edge": -0.05, "lowest_empty_level_over_the_conduction_edge": -0.14, "upper_grain's_edges_over_the_lower's": 0.2}}, "r²SCAN_other_forms": [{"repeat_in_coincidence_cells": 1, "boundary_energy_J_m2": 1.691, "excess_volume_A3_per_A2": 0.4}, {"repeat_in_coincidence_cells": 1, "boundary_energy_J_m2": 1.716, "excess_volume_A3_per_A2": 0.46}], "r²SCAN_structure": {"about": "The relaxed bicrystal, in Cartesian Å. One boundary lies at z = 17.35, and the other at about 1.", "cell": [[6.728, 0.0, 0.0], [-0.281, 9.48, 0.0], [-0.172, -3.057, 34.7]], "atoms": ["Hf 5.02 5.28 0.14", "O 5.27 7.33 0.15", "O 5.14 3.05 0.62", "O 3.02 8.28 1.71", "O 6.71 -0.01 1.74", "Hf 3.29 2.79 1.77", "Hf 6.57 2.03 1.79", "O 3.44 4.79 1.84", "O 6.14 5.36 1.86", "O 1.31 3.32 1.91", "Hf 1.28 5.37 2.68", "O 5.09 2.93 2.95", "O 1.03 7.31 3.07", "Hf 4.84 5.15 3.42", "O 5.00 7.14 3.62", "Hf 3.04 8.00 3.71", "O 2.89 2.15 3.72", "Hf 6.38 8.69 3.79", "O 0.13 1.40 3.89", "O 4.67 0.07 3.99", "O 2.87 5.81 4.05", "O 0.11 4.84 4.18", "Hf 4.85 1.93 4.75", "O 1.87 -0.36 4.82", "O 4.61 4.18 5.25", "Hf 1.62 1.80 5.34", "O 6.13 8.40 5.89", "O 1.83 3.74 5.93", "O 3.32 7.50 6.06", "O 6.36 2.45 6.18", "Hf 3.08 5.37 6.19", "Hf -0.13 4.59 6.20", "O 3.54 1.55 6.23", "O 1.14 6.19 6.39", "Hf 1.34 8.19 6.80", "O 5.09 5.80 7.12", "O 1.37 0.86 7.29", "Hf 4.85 7.98 7.46", "O 5.30 0.43 8.08", "O 2.90 5.03 8.18", "Hf 3.34 1.31 8.28", "O 0.11 4.13 8.28", "O 2.84 8.65 8.31", "Hf 6.60 1.97 8.36", "O 0.05 7.80 8.36", "O 4.66 2.88 8.50", "Hf 4.83 4.85 9.04", "O 1.84 2.43 9.29", "O 4.60 7.05 9.45", "Hf 1.61 4.63 9.70", "O 1.79 6.60 10.24", "O 6.39 1.68 10.37", "Hf -0.15 7.51 10.38", "O 3.61 0.83 10.43", "O 6.34 5.35 10.46", "Hf 3.11 8.17 10.46", "O 3.55 4.45 10.56", "O 1.43 -0.43 10.66", "Hf 1.60 1.50 11.28", "O 5.35 -0.86 11.45", "O 1.36 3.68 11.62", "Hf 5.11 1.29 11.94", "O 5.31 3.29 12.35", "O 2.91 7.93 12.50", "Hf -0.15 4.89 12.54", "Hf 3.37 4.11 12.55", "O 0.08 7.03 12.56", "O 3.13 1.98 12.68", "O 4.62 5.74 12.81", "O 0.31 1.08 12.84", "Hf 4.83 7.68 13.40", "O 1.84 5.30 13.49", "O 4.85 0.36 13.92", "Hf 1.60 7.55 13.99", "O 6.34 4.64 14.56", "O 3.58 3.67 14.68", "O 2.06 -0.07 14.75", "O 6.32 8.08 14.85", "Hf 0.07 0.79 14.94", "O 3.56 7.33 15.01", "Hf 3.40 1.48 15.03", "O 1.45 2.34 15.11", "Hf 1.60 4.33 15.32", "O 5.42 2.17 15.67", "O 1.36 6.54 15.79", "Hf 5.17 4.11 16.06", "O 5.14 6.16 16.83", "O 0.31 4.12 16.88", "O 3.01 4.69 16.90", "Hf -0.12 7.45 16.95", "Hf 3.16 6.69 16.97", "O 0.02 0.01 16.99", "O 3.43 1.20 17.03", "O 1.31 6.43 18.12", "O 1.18 2.15 18.59", "Hf 1.42 4.20 18.60", "O 3.52 7.32 18.86", "Hf 3.14 1.41 18.96", "Hf 0.06 0.58 19.06", "O 6.52 -1.55 19.07", "O 3.28 3.42 19.27", "O 1.93 -0.20 19.32", "O 6.39 4.24 19.45", "O 4.83 0.51 19.82", "Hf 1.50 7.33 19.97", "O 1.82 5.26 20.43", "Hf 4.74 7.49 20.52", "O 4.55 5.59 21.04", "O 0.23 0.99 21.12", "O 3.03 1.80 21.28", "Hf -0.23 4.71 21.33", "Hf 3.27 3.97 21.34", "O -0.01 6.88 21.35", "O 3.14 -1.68 21.39", "O 5.18 3.17 21.65", "Hf 5.03 1.19 21.99", "O 1.29 3.56 22.29", "O 5.27 -0.98 22.40", "Hf 1.52 1.39 22.69", "O 1.35 -0.57 23.22", "O 3.45 4.37 23.36", "Hf 3.30 -1.42 23.43", "O 6.26 5.23 23.48", "Hf -0.24 7.37 23.50", "O 3.54 0.70 23.51", "O 6.30 1.54 23.57", "O 1.71 6.49 23.67", "Hf 1.53 4.53 24.23", "O 4.51 6.95 24.44", "O 1.76 2.33 24.64", "Hf 4.75 4.73 24.89", "O 4.57 2.77 25.39", "O 0.24 -1.80 25.51", "Hf -0.22 1.89 25.58", "O 3.03 -0.95 25.60", "Hf 3.27 1.20 25.65", "O 0.02 4.03 25.68", "O 2.81 4.92 25.78", "O 5.21 0.32 25.87", "Hf 5.02 -1.63 26.39", "O 1.28 0.76 26.62", "O 4.99 5.67 26.82", "Hf 1.53 -1.42 27.05", "O 1.07 6.10 27.57", "O 3.46 1.50 27.66", "O 6.26 2.39 27.76", "Hf 3.01 5.22 27.79", "O 3.52 -2.10 27.84", "Hf -0.23 4.53 27.86", "O 6.32 -1.25 27.93", "O 1.71 3.66 28.05", "Hf 1.52 1.69 28.55", "O 4.52 4.10 28.80", "O 1.76 -0.52 29.00", "Hf 4.75 1.90 29.20", "O 4.57 -0.07 29.77", "O -0.03 4.88 29.87", "O 2.74 5.72 29.93", "Hf 6.51 -0.95 29.93", "O 0.01 1.19 29.96", "Hf 3.26 -1.64 30.01", "O 2.83 2.05 30.08", "O 5.20 -2.49 30.22", "Hf 4.75 5.03 30.75", "O 1.28 -2.08 31.04", "O 4.99 2.86 31.15", "Hf 1.25 5.24 31.45", "O 1.09 3.26 31.79", "O 3.42 -1.38 32.05", "O 6.28 -0.46 32.09", "Hf 3.01 2.45 32.10", "Hf -0.22 1.71 32.11", "O 3.25 4.62 32.16", "O 6.04 5.44 32.32", "O 1.73 0.83 32.40", "Hf 1.53 -1.07 32.92", "O 4.45 1.16 33.01", "Hf 4.77 -0.91 33.47", "O 1.44 5.91 33.62", "O -0.12 2.18 33.99", "O 4.63 -2.86 34.11", "O 2.99 3.00 34.17", "O 0.04 -1.50 34.37", "Hf 6.22 5.84 34.38", "Hf 3.14 5.01 34.47", "O 2.76 -0.90 34.58"]}, "run_times": ["search for the boundary's low forms, on the learned potential NEP89 (in LAMMPS) and the learned potential PET-MAD, 4 runs: 1,731 to 2,462 s each on 16 vCPUs (AMD EPYC).", "r²SCAN relaxation of the bulk, in our DFT code (12 atoms): 27 s on 16 vCPUs (AMD EPYC).", "r²SCAN relaxation of one form of the boundary, with single points of it and of the perfect crystal, in our DFT code, 4 runs (174 to 186 atoms): 248 to 1,157 s each on 16 vCPUs (AMD EPYC, Intel Xeon).", "r²SCAN single points of the bicrystal and the perfect crystal, in our DFT code, 3 runs (174 to 186 atoms): 339 to 639 s each on 32 vCPUs (AMD EPYC, AMD EPYC 9755, Intel Xeon).", "search for the weakest cut, on the learned potential PET-MAD (186 atoms): 221 s on 16 vCPUs (Intel Xeon).", "r²SCAN relaxation and single point of the cleaved cell, in our DFT code (186 atoms): 2,394 s on 32 vCPUs (Intel Xeon).", "search for the weakest cut, by annealing on formal charges and then on the learned potential PET-MAD (186 atoms): 264 s on 16 vCPUs (Intel Xeon).", "r²SCAN relaxation and single point of the cleaved cell, in our DFT code (186 atoms): 45 s on one H100.", "HSE06 relaxation of the bulk, in our DFT code (12 atoms): 187 s on 16 vCPUs (AMD EPYC).", "HSE06 single points of the bicrystal and the perfect crystal, in our DFT code (186 atoms): 140 s on one H100.", "HSE06 single point of the cleaved cell, in our DFT code (186 atoms): 120 s on one H100.", "PBEsol relaxation of the bulk, in our DFT code (12 atoms): 27 s on 16 vCPUs (AMD EPYC).", "PBEsol single points of the bicrystal and the perfect crystal, in our DFT code (186 atoms): 340 s on 16 vCPUs (AMD EPYC).", "PBEsol single point of the cleaved cell, in our DFT code (186 atoms): 19 s on one H100.", "search for the perfect crystal's weakest flat cut, on the learned potential PET-MAD (84 atoms): 141 s on 8 vCPUs (AMD EPYC).", "r²SCAN relaxation and single point of the cleaved cell, in our DFT code (84 atoms): 472 s on 16 vCPUs (AMD EPYC 9755)."]}